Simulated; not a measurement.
{"formula": "C12H11N3OS", "space_group": "P-1", "property": "refractive index and optical absorption", "method": {"name": "r²SCAN+rVV10 by independent particles, moved to HSE06's gap, without excitons, local fields, phonons or spin–orbit coupling", "program": "dft", "known_error": "In our tests on three crystals of molecules or rare-gas atoms the refractive index was 6 to 9% too high, partly because their relaxed cells are denser than the measured ones."}, "notes": ["Local fields, which are strong in a molecule or a molecular ion, would lower the index most along its bonds, and can halve the birefringence, though they hardly changed a carbonate's.", "The onsets rest on HSE06's gap, which is too narrow in such crystals, and leave out excitons, which lower a real edge and so take back much of that error, or reverse it. In our two tests, that gap lay 0.3 and 0.4 eV above the measured edge of absorption.", "Coordinates of k are in the reciprocal axes of the conventional cell.", "The remaining notes are on the crystal's structure and ground state.", "In a crystal of molecules, the gap in r²SCAN+rVV10 was typically 35 to 45% narrower than by G₀W₀ in our tests."], "values": {"refractive_index_at_long_wavelengths": 1.93, "electronic_permittivity": 3.81, "refractive_index_at_589_nm": 2.07, "refractive_index_at_589_nm_by_polarisation": {"at 50° from c": 1.65, "at 48° from a": 2.02, "at 41° from b": 2.55}, "birefringence_at_long_wavelengths": 0.64, "birefringence_at_589_nm": 0.902, "abbe_number": 6.9, "onset_of_direct_absorption_at_1_per_μm_eV": 2.98, "onset_above_band_gap_eV": 0.22, "onset_of_direct_absorption_at_10_per_μm_eV": 3.16, "direct_absorption_at_589_nm_per_μm": 0, "efficiency_of_an_ideal_solar_cell_0.5_μm_thick_by_direct_absorption_percent": 4.4}, "structure": {"cell": {"a": 5.892, "b": 9.55, "c": 10.694, "alpha": 68.41, "beta": 84.29, "gamma": 88.67}, "sites": [["C", "2i", -0.0097, 0.4989, 0.1815], ["C", "2i", 0.0598, 0.4136, 0.7439], ["C", "2i", 0.2272, 0.8656, 0.5794], ["C", "2i", 0.2067, 0.5497, 0.1099], ["C", "2i", 0.2329, 0.7832, 0.4962], ["C", "2i", 0.2403, 0.9711, 0.8176], ["C", "2i", 0.2743, 0.665, 0.146], ["C", "2i", 0.401, 0.3147, 0.4347], ["C", "2i", 0.4084, 0.8577, 0.6563], ["C", "2i", 0.4044, 0.2314, 0.3518], ["C", "2i", 0.4181, 0.6919, 0.4894], ["C", "2i", 0.4777, 0.7543, 0.1094], ["H", "2i", 0.1112, 0.5931, 0.8196], ["H", "2i", 0.0847, 0.937, 0.5853], ["H", "2i", 0.0945, 0.792, 0.4341], ["H", "2i", 0.2031, 0.4098, 0.6744], ["H", "2i", 0.1721, 0.0851, 0.9469], ["H", "2i", 0.2548, 0.385, 0.4386], ["H", "2i", 0.2626, 0.2351, 0.2934], ["H", "2i", 0.3011, 0.5073, 0.0399], ["H", "2i", 0.3939, 0.2691, 0.9611], ["H", "2i", 0.4206, 0.6287, 0.4234], ["H", "2i", 0.4359, 0.0038, 0.2641], ["O", "2i", 0.1105, 0.6879, 0.236], ["N", "2i", 0.2873, 0.0734, 0.8722], ["N", "2i", 0.4136, 0.9447, 0.7375], ["N", "2i", 0.4908, 0.1465, 0.8383], ["S", "2i", 0.0185, 0.1139, 0.1432]], "relaxed_in": "r²SCAN+rVV10", "starting_structure": "a measured one from the Crystallography Open Database"}, "ground_state": {"method": "r²SCAN+rVV10", "program": "dft", "energy_above_hull_meV_per_atom": 274, "magnetic_order": "none"}, "notes_on_the_results": {"notes": ["Every transition is moved up by 0.68 eV, which makes the least direct gap 2.95 eV, as in HSE06. The band gap in HSE06 is 2.76 eV, and without phonons nothing is absorbed between the two.", "The transition across r²SCAN+rVV10's least direct gap, at the zone-boundary point k = (0.5, 0, 0), is forbidden or nearly so: its Kane energy 2|p|²/m is under 0.01 eV. The first transition at that point whose mean Kane energy is 1 eV or more lies 0.25 eV higher.", "Some polarisation reaches 1 per μm at 2.95 eV, and at 3.64 eV all of them do, a spread of 0.68 eV. The first polarisation lies at 35° from b and the last at 57° from c, 88° apart.", "Up to 10 eV, the mean ε₂, smoothed by 0.1 eV, has peaks of 8.2 at 3.4 eV, 2.8 at 5.1 eV and 3.5 at 5.8 eV.", "The mean indices, the absorption, its onsets and the efficiency are from n and k averaged over the three principal polarisations, whose permittivities are the eigenvalues of the complex tensor. The electronic permittivity is the mean of those eigenvalues in the static limit, and so needn't be the mean index squared.", "Sunlight (AM1.5G) offers 3.4 mA/cm² above the band gap of 2.76 eV, of which a film 500 nm thick on a mirror, with no reflection at its front, absorbs 2.0 by direct transitions. With only the radiative loss of a perfect absorber with that gap, a film's efficiency would be 4.4%.", "The remaining notes are on the crystal's structure and ground state.", "Its volume ends 9% smaller than in the measured structure from which it began. The calculation leaves out thermal and zero-point expansion."]}, "run_times": {"this_property": ["HSE06 single point (56 atoms, 16 k-points): 53 s on 32 vCPUs (Intel Xeon).", "r²SCAN+rVV10 single point with independent-particle optics (56 atoms, 36 k-points, 18-point k-mesh for the optics, 221 bands, k·p interpolation between the k-points): 48 s on 16 vCPUs (Intel Xeon).", "r²SCAN+rVV10 single point with independent-particle optics (56 atoms, 36 k-points, 1 k-point for the optics, 73 empty bands): 47 s on 16 vCPUs (Intel Xeon).", "Together these used 54 vCPU-minutes."]}}